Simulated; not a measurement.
{"formula": "Mg2CoF6", "space_group": "R3", "property": "lattice thermal conductivity", "of": {"temperature_K": 300}, "method": {"name": "the phonons' Boltzmann equation with three-phonon, four-phonon and isotope scattering but none by spins, and wave-like tunnelling between branches, on forces from r²SCAN+U", "program": "The DFT code, phono3py 4.13 and FourPhonon 1.3, with our own scripts for the force constants", "known_error": "In our test of r²SCAN near 300 K on 44 crystals that are bonded in three dimensions, it lay typically 13% above single crystals' measured values and 50% above polycrystals', and one in ten was off by a factor of 2. None of those was a metal or a magnet, or held hydrogen."}, "notes": ["The crystal is taken as perfectly ordered, and any mixing of its elements on one kind of site, as in a solid solution, would usually lower the conductivity, and greatly if their masses differ widely.", "The conductivity is a mean over directions, for the perfect lattice as it is at 0 K, whether or not that survives to this temperature.", "The force constants were fitted to the forces in 158 randomly displaced supercells, with Born charges found by perturbation theory with PBEsol+U, on the crystal as relaxed in that, with a U of 3.32 eV on Co.", "The forces are those of the ferromagnetic state that was calculated, at 0 K. Heat that the spins carry is left out, and so is their scattering of phonons. That scattering would lower the lattice's part, above all where the spins are disordered. In our test at 300 K, MnF₂, MnO and MnTe, and NiO and Fe₂O₃ with a U, came out at 0.7 to 1.4 times their measured conductivities, but Cr₂O₃ at 3.4 times.", "The strongest bonds set the cubic forces' share, which says little of a loosely held atom.", "The carriers' medians are weighted by the heat that each mode carries, and that of the free path needn't be the product of the other two. These medians follow whichever modes still carry the heat, so more scattering can raise them.", "Branches are counted from the lowest at each wavevector.", "The phonons' mesh has 1,089 wavevectors, and a listed mode's share of the heat is that of all its equivalent wavevectors together. The modes nearest Γ also stand for the longer waves that the mesh misses, so their shares, and those of the lowest frequencies, depend on the mesh.", "Tunnelling between branches is in the conductivity, and is left out of the shares of the heat and of the medians.", "An element's sites are numbered in the order in which the structure lists them.", "The heat capacity and the diffusivity too are the vibrations' alone.", "Wavevectors q are in the reciprocal axes of the conventional cell.", "The remaining notes are on the crystal's structure and ground state.", "In our tests on five chlorides and bromides, the gap in r²SCAN with a U was up to 1.5 eV too narrow. We have tested no fluoride, whose gap may be several eV too narrow.", "r²SCAN+U can choose the wrong magnetic order, or give one to a crystal that really has none."], "caution": "The crystal's structure or ground state is in some doubt; see the notes after the results.", "structure": {"cell": {"a": 5.173, "c": 13.943}, "sites": [["Mg", "3a", 0, 0, 0], ["Mg", "3a", 0, 0, 0.198], ["Co", "3a", 0, 0, 0.5049], ["F", "9b", 0.0115, 0.3399, 0.5916], ["F", "9b", 0.0308, 0.6286, 0.7666]], "relaxed_in": "r²SCAN+U (U = 2.3 eV on Co)", "starting_structure": "a calculated one from the Alexandria database"}, "values": {"conductivity_W_per_m_K": 6.1, "conductivity_by_axis_W_per_m_K": {"a": 6.3, "b": 6.3, "c": 5.8}, "isotopically_pure_conductivity_W_per_m_K": 6.1, "conductivity_in_100_nm_grains_W_per_m_K": 4.1, "conductivity_by_axis_within_one_100_nm_grain_W_per_m_K": {"a": 4.3, "b": 4.3, "c": 3.9}, "frequency_below_which_heat_is_carried_in_100_nm_grains_cm-1": {"50%": 82, "90%": 221}, "percent_of_heat_by_the_lowest_three_branches_in_100_nm_grains": 81, "lattice_thermal_diffusivity_mm2_per_s": 2.1, "isochoric_heat_capacity_MJ_per_m3_K": 2.85, "heat_carriers": {"median_free_path_nm": 32, "median_speed_km_per_s": 3.0, "median_lifetime_ps": 9.1, "percent_of_heat_capacity_that_carries_half_the_heat": 0.8}, "frequency_below_which_heat_is_carried_cm-1": {"50%": 62, "90%": 173}, "percent_of_heat_by_frequency_cm-1": {"0 to 25": 8, "25 to 50": 31, "50 to 75": 20, "75 to 100": 20, "100 to 125": 7, "125 to 150": 3, "150 to 175": 2, "175 to 200": 1, "200 to 225": 3, "225 to 250": 1, "over 250": 5}, "percent_of_heat_by_branch": {"1": 33, "2": 27, "3": 27, "4": 1, "5": 1, "6": 1, "7 to 27": 10}, "modes_that_carry_the_most_heat": [{"branch": 3, "at": "q = (1/11, 0, 0)", "equivalent_wavevectors": 6, "frequency_cm-1": 39, "speed_km_per_s": 5.7, "lifetime_ps": 37, "percent_of_heat": 7.0}, {"branch": 1, "at": "q = (1/11, 0, 0)", "equivalent_wavevectors": 6, "frequency_cm-1": 21, "speed_km_per_s": 3.1, "lifetime_ps": 75, "percent_of_heat": 4.4}, {"branch": 1, "at": "q = (1/11, 0, 1/3)", "equivalent_wavevectors": 6, "frequency_cm-1": 33, "speed_km_per_s": 3.1, "lifetime_ps": 73, "percent_of_heat": 4.2}, {"branch": 2, "at": "q = (1/11, 0, 0)", "equivalent_wavevectors": 6, "frequency_cm-1": 23, "speed_km_per_s": 3.4, "lifetime_ps": 48, "percent_of_heat": 3.4}, {"branch": 2, "at": "q = (0, 1/11, 1/3)", "equivalent_wavevectors": 6, "frequency_cm-1": 33, "speed_km_per_s": 3.2, "lifetime_ps": 50, "percent_of_heat": 3.1}, {"branch": 3, "at": "q = (0, 0, 1/3)", "equivalent_wavevectors": 2, "frequency_cm-1": 45, "speed_km_per_s": 5.5, "lifetime_ps": 30, "percent_of_heat": 2.4}, {"branch": 1, "at": "q = (0, 1/11, 1/3)", "equivalent_wavevectors": 6, "frequency_cm-1": 32, "speed_km_per_s": 3.0, "lifetime_ps": 38, "percent_of_heat": 2.1}, {"branch": 3, "at": "q = (1/11, 0, 1/3)", "equivalent_wavevectors": 6, "frequency_cm-1": 59, "speed_km_per_s": 5.3, "lifetime_ps": 11, "percent_of_heat": 1.9}], "heat_capacity_weighted_anharmonic_linewidth_percent_of_frequency": 2.1, "cubic_forces_at_classical_thermal_displacements_percent_of_harmonic": 20, "four_phonon_percent_of_heat_carrying_phonons_scattering": 5, "tunnelling_percent_of_conductivity": 6}, "ground_state": {"method": "r²SCAN+U", "program": "dft", "energy_above_hull_meV_per_atom": 85, "magnetic_order": "ferromagnetic", "kind_of_order_is_decided_in_this_method": false}, "notes_on_the_results": {"notes": ["The conductivity would be 5% higher without four-phonon scattering, and unchanged in the relaxation-time approximation.", "Our own correction for the longest sound waves, which phono3py's mesh samples poorly, gives 13% of the conductivity.", "The grains' walls are taken to scatter every phonon. The conductivity in grains includes 0.37 W/(m K) of tunnelling, which was calculated again with the walls' scattering added to the modes' widths. The values by axis within one grain include tunnelling.", "Tunnelling isn't calculated again for the mean values without four-phonon scattering and with one isotope of each element, but is held at 0.36 W/(m K).", "By the fitted force constants, the lowest optical mode at Γ is 160 cm⁻¹, with 48% of its kinetic energy on Co and 43% on F (32% on F2 and 11% on F1); and the lowest mode of the waves that double the cell, at q = (0, 1/2, 1), is 85 cm⁻¹, with 48% of its kinetic energy on Co, 36% on F (20% on F2 and 16% on F1) and 16% on Mg (12% on Mg1). A mode can be low because its atoms are heavy, so these shares needn't show which atom is held most loosely.", "A separate calculation of its harmonic spectrum, by frozen waves, found no imaginary mode at its own wavevectors.", "The remaining notes are on the crystal's structure and ground state.", "The magnetic order is undecided, since the lowest states are too close to rank with confidence."]}, "run_times": {"this_property": ["Drawing of randomly displaced supercells: 2 s on 4 vCPUs (Intel Xeon).", "r²SCAN+U single point, 118 runs (spin-polarised): from 11 s to 53 s (both of those: 36 atoms, 12 k-points) on 16 vCPUs, summing to 41 min.", "r²SCAN+U single point, 44 runs (spin-polarised): from 26 s (27 atoms, 9 k-points) to 64 s (36 atoms, 2×2×2 k-mesh) on 4 vCPUs (Intel Xeon), summing to 29 min.", "PBEsol+U single point, 5 runs (9 atoms, spin-polarised): from 5 s (4×4×4 k-mesh, light settings) to 21 s (7×7×7 k-mesh) on 4 vCPUs (Intel Xeon), summing to 65 s.", "PBEsol+U search for the lowest filling of the orbitals, 2 runs (9 atoms, spin-polarised, light settings): 7 s (25 k-points) and 13 s (3×3×3 k-mesh) on 4 vCPUs (Intel Xeon).", "PBEsol+U relaxation (9 atoms, 98 k-points, spin-polarised, 6 steps): 26 s on 4 vCPUs (Intel Xeon).", "PBEsol+U single point with band energies, 2 runs (9 atoms, 7×7×7 k-mesh, spin-polarised): 28 s (bands at 33 k-points) and 34 s (bands at 93 k-points) on 4 vCPUs (Intel Xeon).", "PBEsol+U DFPT permittivity and Born charges with their ground state (9 atoms, 98 k-points, spin-polarised): 73 s on 16 vCPUs (Intel Xeon).", "phono3py and FourPhonon, phonon Boltzmann transport with three-phonon scattering and randomly sampled four-phonon processes, after a fit of force constants to given forces (9 atoms, 1,089 three-phonon q-points): 2.8 min on 16 vCPUs (AMD EPYC).", "Together these used 14 vCPU-hours."]}}